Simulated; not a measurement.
{"material": "amorphous Ti₄₈Al₂₉Nb₂₃ oxide", "family": "optical oxide films and glasses", "design": {"base": "Ti", "second": "Al", "second_percent": 29, "third": "Nb", "third_percent": 23, "fourth": null, "fourth_percent": 0}, "nominal_atomic_percent": {"Al": 9.76, "Nb": 7.74, "O": 66.33, "Ti": 16.16}, "method": "One cell of this glass, which learned potentials quenched from the melt and DFT then relaxed. One cell's values scatter about the glass's. Springs kept the hot anions from pairing. So fast a quench leaves more disorder than a real glass has, and the composition may really crystallise or unmix. VASP then calculated the cells in r²SCAN+rVV10 at one k-point, without spin. A cell counts as relaxed if no force is over 0.15 eV/Å. A learned potential proposes how the ions follow a strain or a field, and directions in which it slides are pinned. That can leave one cell's modulus a fifth too high. The moduli are Voigt's averages, an upper bound. Neighbours are counted within 1.32 times the cation's usual distance to its three nearest anions, and their means are over the cations. The mean bond length averages each kind of bond's median. The formation energy is from the elements' crystals and molecules, whose runs had their own cutoff and k-meshes, with no correction. The electrons' responses are plain r²SCAN's. The spectrum is of independent electrons on a finer mesh, with the empty bands raised by HSE06's shift. Tauc's line is fitted where α is 30,000 to 200,000 per cm, and no gap is given where it ends well below the cells' lowest transitions. The index is at 633 nm, from ε∞ in a finite field, with that spectrum's dispersion.", "check_against_measurements": {"summary": "Against measurements on dense films and bulk glasses of oxides and oxynitrides, this method's mean error, and its root-mean-square error in a change, were: density 1% low and 5% (45 cases); Young's modulus 18% low and 21% (29 cases); index 1% high and 3% (34 cases); dielectric constant κ 3% low and 37% (76 cases); Tauc gap 13% low and 23% (31 cases, and 1 with no value). Over amorphous materials of all sorts, they were 1% high and 2% for 50 bond lengths, and 1% high and 13% for 53 coordination numbers. No formation energy or thermal conductivity was compared.", "properties": {"density": {"bar": "met", "least_change_taken_as_resolved": "12%"}, "Young's modulus": {"bar": "missed, with an error in a change of 21% (23% among films), against a bar of 11% and 64% for predicting no change", "least_change_taken_as_resolved": "26%"}, "refractive index": {"bar": "missed, with an error in a change of 4.1% among films, against a bar of 3.5% and 19% for predicting no change", "least_change_taken_as_resolved": "7%"}, "dielectric constant κ": {"bar": "missed, with an error in a change of 37% (45% among films), against a bar of 15% and 90% for predicting no change", "least_change_taken_as_resolved": "57%"}, "Tauc gap": {"bar": "missed, with an error in a change of 23%, against a bar of 9% and 39% for predicting no change", "least_change_taken_as_resolved": "26%"}, "mean bond length": {"bar": "missed, with an error in a change of 2.7% among films, against a bar of 2% and 22% for predicting no change", "least_change_taken_as_resolved": "4%"}, "mean coordination number": {"bar": "missed, with an error in a change of 13% (15% among films), against a bar of 10% and 69% for predicting no change", "least_change_taken_as_resolved": "17%"}}}, "atoms_in_the_cell": {"Al": 10, "Nb": 8, "O": 67, "Ti": 16}, "density_g_per_cm3": 4.142, "youngs_modulus_gpa": 144.473, "mean_coordination": 5.559, "mean_bond_length_angstrom": 1.933, "formation_energy_ev_per_atom": -3.156, "bulk_modulus_gpa": 112.571, "shear_modulus_gpa": 56.167, "failures": [], "structure_from_the_learned_potential": {"cubic_cell_side_angstrom": 10.461, "positions_angstrom": {"Al": [[5.902, 4.963, 9.801], [7.895, 8.295, 3.409], [0.46, 0.315, 6.425], [7.643, 10.326, 6.008], [10.1, 9.391, 8.468], [7.082, 0.924, 3.16], [0.411, 2.295, 8.673], [7.206, 7.571, 8.777], [4.746, 6.546, 2.429], [8.021, 6.321, 1.18]], "Nb": [[8.76, 2.443, 5.136], [0.363, 1.294, 2.903], [1.236, 6.087, 1.367], [2.556, 9.127, 10.145], [2.578, 5.91, 4.398], [9.893, 8.778, 1.164], [5.652, 6.725, 5.741], [2.961, 10.367, 4.687]], "O": [[9.829, 8.489, 3.08], [8.343, 4.508, 1.061], [6.082, 8.95, 8.992], [1.778, 4.783, 0.15], [8.564, 8.681, 8.888], [8.862, 10.314, 0.351], [3.427, 10.105, 0.945], [0.617, 3.476, 7.361], [4.399, 6.695, 4.145], [5.832, 3.84, 0.684], [7.278, 2.176, 1.835], [8.566, 6.326, 3.124], [8.033, 8.113, 1.44], [7.068, 1.244, 4.916], [3.304, 3.225, 7.089], [5.386, 3.646, 3.418], [8.561, 9.071, 5.034], [3.145, 10.192, 8.669], [3.58, 5.82, 6.19], [9.847, 6.66, 5.511], [4.126, 1.404, 4.856], [0.236, 2.509, 4.706], [3.08, 5.851, 2.341], [9.115, 4.374, 5.822], [7.157, 1.849, 9.839], [7.638, 2.824, 6.784], [1.963, 1.282, 6.503], [0.108, 0.629, 8.227], [3.597, 2.788, 1.349], [4.578, 2.34, 9.441], [3.853, 9.414, 3.433], [4.636, 7.512, 7.437], [6.546, 4.085, 8.434], [0.181, 9.008, 6.828], [5.959, 0.073, 0.445], [6.172, 9.296, 6.261], [10.378, 2.577, 1.631], [6.323, 5.014, 5.694], [0.919, 10.174, 4.705], [1.59, 7.913, 1.307], [6.763, 9.671, 2.956], [1.661, 7.479, 4.547], [1.216, 4.95, 5.515], [0.524, 10.31, 1.77], [9.917, 6.675, 0.766], [5.211, 1.206, 2.51], [0.603, 8.992, 9.855], [2.889, 3.788, 4.296], [8.972, 1.098, 3.428], [6.705, 7.418, 4.447], [7.033, 6.689, 7.281], [2.256, 1.399, 3.24], [4.937, 7.94, 1.443], [3.452, 9.461, 6.19], [1.507, 6.188, 7.939], [4.157, 5.075, 9.318], [6.339, 5.853, 2.103], [6.989, 6.351, 10.043], [0.671, 5.378, 3.049], [9.101, 5.484, 8.092], [2.058, 2.296, 9.366], [5.068, 1.01, 7.439], [9.263, 0.841, 6.078], [7.504, 0.474, 7.848], [9.553, 2.937, 9.543], [8.295, 3.76, 3.662], [3.227, 7.554, 9.533]], "Ti": [[0.119, 5.323, 7.094], [6.798, 4.088, 2.476], [3.153, 3.528, 10.266], [3.386, 1.627, 7.98], [9.552, 5.312, 4.127], [3.319, 6.269, 8.054], [4.905, 9.405, 7.472], [3.917, 2.475, 3.385], [7.394, 10.271, 9.678], [5.531, 1.93, 0.732], [8.809, 2.822, 0.645], [5.039, 9.605, 1.954], [6.512, 2.112, 8.091], [7.647, 4.833, 7.092], [1.938, 3.18, 5.86], [10.331, 8.383, 5.017]]}}, "structure_relaxed_by_dft": {"cubic_cell_side_angstrom": 10.455, "positions_angstrom": {"Al": [[5.903, 4.961, 9.794], [7.898, 8.293, 3.408], [0.463, 0.312, 6.425], [7.637, 10.314, 6.016], [10.104, 9.388, 8.468], [7.075, 0.925, 3.157], [0.405, 2.298, 8.669], [7.22, 7.56, 8.763], [4.746, 6.541, 2.4], [8.031, 6.316, 1.165]], "Nb": [[8.753, 2.434, 5.138], [0.372, 1.293, 2.911], [1.238, 6.083, 1.362], [2.567, 9.119, 10.175], [2.588, 5.905, 4.4], [9.876, 8.78, 1.152], [5.648, 6.726, 5.727], [2.962, 10.365, 4.695]], "O": [[9.814, 8.49, 3.085], [8.354, 4.501, 1.065], [6.102, 8.943, 8.982], [1.774, 4.777, 0.135], [8.586, 8.657, 8.917], [8.851, 10.328, 0.361], [3.424, 10.131, 0.973], [0.605, 3.464, 7.349], [4.413, 6.677, 4.122], [5.844, 3.838, 0.677], [7.258, 2.184, 1.838], [8.556, 6.323, 3.117], [8.027, 8.109, 1.435], [7.064, 1.24, 4.917], [3.301, 3.23, 7.083], [5.377, 3.659, 3.4], [8.558, 9.069, 5.045], [3.149, 10.187, 8.693], [3.573, 5.837, 6.171], [9.83, 6.655, 5.509], [4.122, 1.408, 4.863], [0.246, 2.508, 4.694], [3.076, 5.857, 2.326], [9.111, 4.366, 5.822], [7.146, 1.847, 9.837], [7.634, 2.811, 6.777], [1.968, 1.271, 6.497], [0.109, 0.631, 8.224], [3.609, 2.793, 1.356], [4.566, 2.334, 9.44], [3.869, 9.393, 3.462], [4.643, 7.496, 7.438], [6.526, 4.075, 8.423], [0.185, 9.001, 6.825], [5.944, 0.089, 0.451], [6.156, 9.291, 6.255], [10.371, 2.569, 1.633], [6.318, 5.007, 5.676], [0.917, 10.173, 4.703], [1.601, 7.914, 1.324], [6.766, 9.668, 2.95], [1.659, 7.474, 4.53], [1.204, 4.947, 5.512], [0.519, 10.295, 1.785], [9.913, 6.686, 0.753], [5.207, 1.202, 2.525], [0.621, 9.015, 9.859], [2.881, 3.79, 4.297], [8.959, 1.112, 3.428], [6.703, 7.419, 4.436], [7.04, 6.687, 7.264], [2.27, 1.39, 3.232], [4.92, 7.946, 1.419], [3.431, 9.448, 6.209], [1.508, 6.173, 7.927], [4.156, 5.061, 9.319], [6.341, 5.858, 2.072], [6.997, 6.341, 10.025], [0.654, 5.371, 3.029], [9.084, 5.47, 8.086], [2.05, 2.306, 9.354], [5.069, 1.009, 7.44], [9.262, 0.844, 6.082], [7.51, 0.461, 7.849], [9.535, 2.933, 9.532], [8.291, 3.76, 3.665], [3.218, 7.544, 9.522]], "Ti": [[0.11, 5.32, 7.089], [6.805, 4.098, 2.477], [3.147, 3.53, 10.26], [3.382, 1.621, 7.972], [9.54, 5.31, 4.128], [3.316, 6.267, 8.064], [4.89, 9.387, 7.467], [3.916, 2.477, 3.376], [7.375, 10.262, 9.685], [5.515, 1.939, 0.732], [8.801, 2.811, 0.645], [5.031, 9.603, 1.967], [6.507, 2.107, 8.088], [7.629, 4.82, 7.076], [1.924, 3.184, 5.857], [10.335, 8.375, 5.004]]}}, "run_times": ["melt and quench on the learned potential PET-MAD-S 1.6 (with VASP's single points, to correct its pressure), 6 runs (101 to 104 atoms): 3,572 to 3,899 s each on 4 vCPUs (Intel Xeon).", "r²SCAN+rVV10 relaxation in VASP, 6 runs (101 to 104 atoms): 342 to 1,423 s each on 16 vCPUs (AMD EPYC, Intel Xeon).", "r²SCAN response to a field in VASP, 4 runs (101 to 104 atoms): 1,622 to 2,593 s each on 16 vCPUs (AMD EPYC, Intel Xeon).", "r²SCAN+rVV10 force constants in VASP, 4 runs (101 to 104 atoms): 751 to 1,447 s each on 16 vCPUs (AMD EPYC, Intel Xeon).", "r²SCAN+rVV10 elastic constants in VASP, 6 runs (101 to 104 atoms): 891 to 2,250 s each on 16 vCPUs (AMD EPYC, Intel Xeon).", "HSE06 levels in VASP, 4 runs (101 to 104 atoms): 195 to 304 s each on 16 vCPUs (AMD EPYC, Intel Xeon).", "r²SCAN optical spectrum in VASP, 4 runs (101 to 104 atoms): 723 to 847 s each on 16 vCPUs (AMD EPYC, Intel Xeon)."]}